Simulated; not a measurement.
{"formula": "Ba2Ag4Zn3Sn", "space_group": "P-4m2", "property": "plasma frequency and Fermi velocity", "method": {"name": "r²SCAN", "program": "The DFT code and BoltzTraP2 26.3.1", "known_error": "In our tests on 28 metals, its plasma frequencies missed the measured ones by 13% in the median and were mostly too high, most of all in the magnets Fe and FeSn, at 1.7 and 2.6 times the measured."}, "notes": ["BoltzTraP2 interpolated the bands from 550 irreducible k-points. The sums over the Fermi surface are at 300 K, without spin–orbit coupling. The plasma frequency is Drude's, unscreened. All electrons are taken to have one mean free path λ, which isn't calculated. Correlations that make electrons heavier are left out."], "values": {"plasma_frequency_eV": 3.66, "rms_fermi_velocity_1e5_m_per_s": 5.37, "resistivity_times_mean_free_path_1e-16_ohm_m2": 21.9, "lowest_plasma_frequency_eV": 2.76, "highest_plasma_frequency_eV": 4.03, "resistivity_times_mean_free_path_along_best_axis_1e-16_ohm_m2": 17.8, "resistivity_times_mean_free_path_along_worst_axis_1e-16_ohm_m2": 40.4}, "structure": {"cell": {"a": 4.722, "c": 10.812}, "sites": [["Ba", "2g", 0, 0.5, 0.2442], ["Ag", "1a", 0, 0, 0], ["Ag", "1b", 0.5, 0.5, 0], ["Ag", "2g", 0, 0.5, 0.6378], ["Zn", "1c", 0.5, 0.5, 0.5], ["Zn", "2g", 0, 0.5, 0.8841], ["Sn", "1d", 0, 0, 0.5]], "relaxed_in": "r²SCAN", "starting_structure": "a calculated one from the Alexandria database"}, "ground_state": {"method": "r²SCAN", "program": "dft", "energy_above_hull_meV_per_atom": 84, "magnetic_order": "none"}, "notes_on_the_results": {"notes": ["The plasma frequency is 4.03 eV in the ab plane and 2.76 along c, with a root mean square of 3.66. On their own k-mesh, these sums have 0.43 states per eV and atom at the Fermi level.", "The resistivity times λ is 17.8 × 10⁻¹⁶ Ω m² in the ab plane and 40.4 along c, with a harmonic mean of 21.9."]}, "run_times": {"this_property": ["r²SCAN single point with band energies (10 atoms, 196 k-points, bands at 40 k-points): 34 s on 4 vCPUs (AMD EPYC).", "r²SCAN single point with band energies, 6 runs (10 atoms, 196 k-points): from 13 s (bands at 93 k-points) to 39 s (bands at 320 k-points) on 16 vCPUs (AMD EPYC), summing to 2.8 min.", "BoltzTraP2, band interpolation and Boltzmann transport, 4 runs (10 atoms, 8 bands): from 4 s (40 irreducible k-points) to 6 s (550 irreducible k-points) on 4 vCPUs (AMD EPYC), summing to 20 s.", "Together these used 48 vCPU-minutes."]}}